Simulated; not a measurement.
{"formula": "Cs2P2Se6", "space_group": "Immm", "property": "refractive index and optical absorption", "method": {"name": "r²SCAN+rVV10 by independent particles, moved to HSE06's gap, without excitons, local fields, phonons or spin–orbit coupling", "program": "dft", "known_error": "In our tests on 54 crystals with direct gaps over 1.2 eV, it missed the refractive index measured below the gap by 3% on average, while Abbe numbers were about a quarter too high, and absorption near the edge was often only half the measured."}, "notes": ["Local fields, which are strong in a molecule or a molecular ion, would lower the index most along its bonds, and can halve the birefringence.", "The onsets share the error of HSE06's gap. In our tests on 150 semiconductors to which it gave 1 to 4 eV, HSE06 missed the measured gap by 0.3 eV on average, and was up to about 1 eV too narrow in ionic ones.", "Coordinates of k are in the reciprocal axes of the conventional cell.", "The remaining notes are on the crystal's structure and ground state.", "The gap in r²SCAN+rVV10 is typically 20 to 30% too narrow, by our tests."], "caution": "Some of these results are doubtful; see the notes after them.", "structure": {"cell": {"a": 7.417, "b": 8.857, "c": 9.808}, "sites": [["Cs", "4g", 0, 0.2692, 0], ["P", "4i", 0, 0, 0.3383], ["Se", "4h", 0, 0.1902, 0.5], ["Se", "8m", 0.2471, 0, 0.2264]], "relaxed_in": "r²SCAN+rVV10", "starting_structure": "a calculated one, made by putting other elements into a structure from the Materials Project or the Crystallography Open Database and relaxing it with the learned potential PET-OMat"}, "values": {"refractive_index_at_long_wavelengths": 2.29, "electronic_permittivity": 5.26, "refractive_index_at_589_nm": 2.64, "refractive_index_at_589_nm_by_polarisation": {"along a": 2.85, "along b": 2.4, "along c": 2.66}, "birefringence_at_long_wavelengths": 0.24, "birefringence_at_589_nm": 0.452, "abbe_number": null, "onset_of_direct_absorption_at_1_per_μm_eV": 2.06, "onset_above_band_gap_eV": 0.26, "onset_of_direct_absorption_at_10_per_μm_eV": 2.53, "direct_absorption_at_589_nm_per_μm": 2.5, "efficiency_of_an_ideal_solar_cell_0.5_μm_thick_by_direct_absorption_percent": 20.4}, "ground_state": {"method": "r²SCAN+rVV10", "program": "dft", "energy_above_hull_meV_per_atom": 0, "magnetic_order": "none"}, "notes_on_the_results": {"notes": ["Every transition is moved up by 0.64 eV, which makes the least direct gap 1.83 eV, as in HSE06. That is also its band gap, to within 0.02 eV.", "The transition across r²SCAN+rVV10's least direct gap, at a point near k = (0, 0, 0.25), is weak: its Kane energy 2|p|²/m is 0.05 eV, as a mean over polarisations (0.14 along a, 0.00 along b and 0.00 along c). The first transition at that point whose mean Kane energy is 1 eV or more lies 1.29 eV higher.", "Some polarisation reaches 1 per μm at 1.86 eV, and at 2.32 eV all of them do, a spread of 0.46 eV. By axis, it is first reached at 1.86 eV along a, 2.21 eV along b and 2.32 eV along c. In between, the strongest absorption falls back to 1.1 per μm, at 2.00 eV.", "Up to 9 eV, the mean ε₂, smoothed by 0.1 eV, has peaks of 4.0 at 4.1 eV and 8.6 at 7.6 eV.", "Light of 589 nm lies above the direct gap, so the index there is the real part of a complex one, which we haven't tested and which can change fast with the wavelength. The mean index rises by 0.1958 from 656 to 486 nm, for an Abbe number of 8.3, which doesn't count, since the crystal absorbs at or near those wavelengths.", "Sunlight (AM1.5G) offers 19.4 mA/cm² above the band gap of 1.81 eV, of which a film 500 nm thick on a mirror, with no reflection at its front, absorbs 14.7. With only the radiative loss of a perfect absorber with that gap, a film's efficiency would be 20.4%."]}, "run_times": {"this_property": ["HSE06 single point with band energies (10 atoms, 45 k-points, bands at 7 k-points): 23 s on 16 vCPUs (AMD EPYC).", "r²SCAN+rVV10 single point with independent-particle optics (10 atoms, 72 k-points, 36-point k-mesh for the optics, 118 bands, k·p interpolation between the k-points): 47 s on 4 vCPUs (Intel Xeon).", "r²SCAN+rVV10 single point with independent-particle optics (10 atoms, 72 k-points, 1 k-point for the optics, 17 empty bands): 21 s on 4 vCPUs (AMD EPYC).", "Together these used 11 vCPU-minutes."]}}